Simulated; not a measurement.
{"formula": "Cr2S3", "space_group": "P-31c", "property": "surface energy and band edges", "of": {"face": "(1 0 -1 0)", "termination": "Cr3S4, with Cr2S4 at 1.72 Å beneath it as cut"}, "method": {"name": "r²SCAN on a slab, with HSE06 for the band edges that are marked so", "program": "dft", "known_error": "Magnets with a gap are untested, and on ten faces of other crystals ionisation energies were on average 0.8 eV too low in r²SCAN and 0.4 eV off in HSE06, and up to 1.7 and 1.1 too low."}, "notes": ["The slab was started in the crystal's magnetic order, and no other was tried at the face.", "The band edges are the crystal's own, and leave out the face's states in the gap.", "The moments are sizes, for each element's outermost atoms, however deep those lie. Each is within a sphere whose radius is about 0.4 of its atom's shortest bond, so a change in that bond at the face changes the value by that alone.", "The cut breaks 17.9 Cr–S (2.37 to 2.43 Å) bonds per nm², for the two new faces together.", "The slab's atoms weren't shaken in DFT, so any distortion that orders the orbitals at the face may have been missed. In our tests with a U on six faces whose ions have a choice of orbitals, shaking lowered two surface energies, by 12 and 23%.", "The slab is bare and stoichiometric. A learned potential (PET-OMat) chose its cut and starting positions, from which r²SCAN relaxed it, with its middle held. A reconstruction may have been missed.", "The remaining notes are on the crystal's structure and ground state.", "r²SCAN can choose the wrong magnetic order, or give one to a crystal that really has none."], "caution": "The crystal's structure or ground state is in some doubt; see the notes after the results.", "structure": {"cell": {"a": 5.953, "c": 11.265}, "sites": [["Cr", "2b", 0, 0, 0], ["Cr", "2c", "1/3", "2/3", 0.25], ["Cr", "4f", "1/3", "2/3", 0.5127], ["S", "12i", 0.0158, 0.343, 0.1193]], "relaxed_in": "r²SCAN", "starting_structure": "a calculated one from the Materials Project", "slab": {"atoms": 60, "thickness_A": 15.5, "surface_cell": {"a": 5.95, "b": 11.27, "gamma": 90.0}}}, "values": {"surface_energy_J_per_m2": 1.28, "ionisation_energy_eV": 6.19, "electron_affinity_eV": 5.36, "ionisation_energy_hse06_eV": 6.46, "electron_affinity_hse06_eV": 5.08, "gap_at_face_eV": 0.38, "filled_surface_states_above_valence_top_eV": 0.46, "tensile_surface_stress_averaged_over_directions_N_per_m": 0.2, "outer_atoms_move_out_from_slab_middle_A": {"S": 0.18, "Cr": -0.32}, "moment_within_spheres_of_topmost_atoms_μB": {"Cr": 2.55}, "their_moment_within_spheres_in_the_crystal_μB": {"Cr": 2.67}}, "ground_state": {"method": "r²SCAN", "program": "dft", "energy_above_hull_meV_per_atom": 0, "magnetic_order": "ferrimagnetic", "kind_of_order_is_decided_in_this_method": false}, "notes_on_the_results": {"notes": ["The remaining notes are on the crystal's structure and ground state.", "The magnetic order is undecided, since the lowest states are too close to rank with confidence.", "In its magnetic order, a distortion shifts atoms by up to 0.04 Å, which is averaged out in the structure that is given.", "Without a U, the gap in r²SCAN of a compound with moments on an open d shell can be several times too narrow."]}, "run_times": {"this_property": ["The learned potential PET-OMat, first guess at the structure, which DFT may not use (20 atoms): 9 s on 4 vCPUs (AMD EPYC).", "The learned potential PET-OMat, screening and relaxations of candidate slabs, 4 runs: from 73 s (at most 96 atoms, 1 face) to 12 min (at most 200 atoms, 4 faces) on 16 vCPUs (AMD EPYC), summing to 18 min.", "r²SCAN relaxation in a fixed cell, 9 runs (spin-polarised, cell with vacuum): from 83 s (60 atoms, 8 k-points, 6 steps) to 12 min (180 atoms, 6 k-points, 5 steps) on 16 vCPUs, summing to 39 min.", "r²SCAN single point, 22 runs (spin-polarised): from 8 s (20 atoms, 75 k-points) to 20 min (80 atoms, 60 k-points, cell with vacuum) on 16 vCPUs (Intel Xeon), summing to 73 min.", "r²SCAN single point with band energies, 5 runs (spin-polarised): from 9 s (20 atoms, 75 k-points, bands at 1 k-point) to 23 min (180 atoms, 6 k-points, bands at 14 k-points, cell with vacuum) on 16 vCPUs, summing to 40 min.", "r²SCAN single point with band energies (20 atoms, 32 k-points, bands at 1 k-point, spin-polarised): 28 s on 4 vCPUs (Intel Xeon).", "HSE06 single point with band energies (20 atoms, 32 k-points, bands at 2 k-points, spin-polarised): 66 s on 16 vCPUs (AMD EPYC).", "HSE06 single point, 4 runs (spin-polarised, cell with vacuum): from 4.5 min (40 atoms, 6 k-points) to 18 min (120 atoms, 2 k-points) on 16 vCPUs (Intel Xeon), summing to 40 min.", "Together these used 57 vCPU-hours.", "These runs were for 5 cuts of its faces together."]}}